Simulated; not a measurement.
{"formula": "CaScAgAu", "space_group": "F-43m", "property": "Bader charges", "method": {"name": "r²SCAN, with Bader's analysis of the density", "program": "our DFT code", "known_error": "In our tests on over 100 crystals, our DFT code's and VASP's mean charges of an element differed by 0.01 e in the median, and by about 0.3 e at most, in perchlorates, where our DFT code's match a calculation with all the electrons."}, "notes": ["A Bader charge is not an oxidation state: in a salt it's usually smaller, and in an alloy it also counts how the atoms share the space.", "Our own script averages the atoms' charges, and gives any maximum of the density on a bond between two like atoms of a non-metal or metalloid to those atoms.", "Electrons between the atoms, as in an electride, count as an atom's unless the density has a maximum there.", "The values leave out spin–orbit coupling."], "structure": {"cell": {"a": 6.998}, "sites": [["Ca", "4a", 0, 0, 0], ["Sc", "4b", 0.5, 0.5, 0.5], ["Ag", "4c", 0.25, 0.25, 0.25], ["Au", "4d", 0.75, 0.75, 0.75]], "relaxed_in": "r²SCAN", "starting_structure": "a calculated one from the Alexandria database"}, "values": {"mean_charges_e": {"Ca": 1.36, "Sc": 1.55, "Ag": -1.14, "Au": -1.76}, "mean_basin_volumes_Å3": {"Ca": 12.8, "Sc": 12.9, "Ag": 27.6, "Au": 32.4}}, "ground_state": {"method": "r²SCAN", "program": "our DFT code", "energy_above_hull_meV_per_atom": 95, "magnetic_order": "none"}, "run_times": {"this_property": ["Our DFT code, r²SCAN single point with Bader charges (4 atoms, 14×14×14 k-mesh): 36 s on 4 vCPUs (Intel Xeon)."]}}